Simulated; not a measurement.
{"material": "amorphous Zn₀.₇Sc₀.₃O₀.₇N₀.₃ on 4H-SiC", "family": "amorphous insulators on GaN and silicon carbide", "design": {"channel": "4H-SiC", "host": "Zn", "guest": "Sc", "share": 0.3, "nitrogen": 0.3}, "what": "band alignment of amorphous Zn₀.₇Sc₀.₃O₀.₇N₀.₃ on 4H-SiC(0001)", "method": "The line-up is the mean of 10 stacks in r²SCAN, and the insulator's edges are the median of 6 vibrating cells in dielectric-dependent PBE0. All were quenched with the learned potential PET-MAD. The channel's edges are HSE06's, with spin–orbit coupling. The code is our DFT code, but for the channel's lattice and spin–orbit shift and the permittivity, which are VASP's. The interfaces are abrupt, with no interlayer. A stack has a gap if r²SCAN gives it over 0.3 eV at its one k-point. The others are averaged in, and the barriers are unsound if they are the majority. The optical permittivity is from r²SCAN in VASP.", "check_against_measurements": {"summary": "Barriers for holes were compared with 18 photoemission values from three groups, mostly of simple oxides on GaN. A change of insulator within one group's values was 0.63 eV off, against 1.03 eV for predicting no change, but among the metal oxides alone it was hardly better than predicting no change. Barriers for electrons failed the same check (1.6 eV off, no better than no change), and oxynitrides, the interface's own dipole and the other properties are unchecked.", "properties": {"barrier for holes": {"bar": "missed, with an error in a change of 0.63 eV, where 0.5 was allowed and predicting no change gives 1.03", "least_change_taken_as_resolved": "0.65 eV"}}, "failed": {"barrier for electrons": "an error in a change of 1.63 eV, against a bar of 0.50 and 1.60 for predicting no change"}}, "known_limit": "Against 12 measured cases on GaN and SiC, ten of this method's conduction edges were within about 0.8 eV, as often high as low. MgO's was about 3 eV too low, and that of an oxide of Al and Ti 1.5 eV too high. So a change in the barrier for electrons between insulators was no better than predicting none.", "caveats": ["By our own rule, a cell is partly crystallised if its cations' strongest Bragg peak is over half a perfect crystal's. Glassy ones have 0.15 to 0.4 of it, and some lie between.", "The hybrid's gaps of these glasses can miss those of real films by about 2 eV either way. Silica's is 9.9 eV against a measured 8.9 (Afanas'ev and Stesmans, 2000), and MgO's barriers on GaN are 2.3 eV for holes and 0.1 for electrons, against a measured 1.2 and 2.8 (Supardan and colleagues, 2019)."], "percent_of_stacks_with_a_gap": 60.0, "channel_gap_ev": 3.137, "values": {"electron_barrier_ev": -1.113, "hole_barrier_ev": 0.825, "insulator_gap_ev": 2.848, "density_g_cm3": 4.718, "optical_permittivity": 4.816}, "standard_errors_of_sampling": {"electron_barrier_ev": 0.123, "hole_barrier_ev": 0.122, "insulator_gap_ev": 0.083, "density_g_cm3": 0.033, "optical_permittivity": 0.05}, "partly_crystallised_but_counted_with_the_rest": {"stacks": "0 of 10", "cells_of_the_glass": "0 of 6"}, "definitions": "The barrier for holes is the channel's valence edge less the insulator's, and that for electrons is the insulator's conduction edge less the channel's. By our own rule, the glass's valence edge passes over one filled level for every 20 anions, which in oxides usually puts it 0.2 to 0.7 eV under the highest, and with nitrogen can put it further. Its conduction edge passes over up to as many empty levels that are spread over fewer than ten atoms.", "run_times": ["r²SCAN and HSE06 on the channel's crystal in our DFT code (8 atoms): 8 s on 16 vCPUs (Intel Xeon).", "melt, quench and vibrations of the glass with PET-MAD, 6 runs (134 atoms): 1,525 to 3,620 s each on 4 vCPUs (AMD EPYC, Intel Xeon).", "r²SCAN relaxation of the glass in our DFT code, 6 runs (134 atoms): 184 to 1,358 s each on 16 vCPUs (Intel Xeon).", "levels of the glass in our DFT code, once with HSE06 and twice with dielectric-dependent PBE0, 6 runs (134 atoms): 688 to 2,129 s each on 16 vCPUs (Intel Xeon).", "melt and quench of the insulator on the channel with PET-MAD, 10 runs (304 atoms): 713 to 1,803 s each on 16 vCPUs (AMD EPYC, Intel Xeon).", "r²SCAN relaxation of the stack in our DFT code, 10 runs (400 atoms): 413 to 1,052 s each on 16 vCPUs (AMD EPYC, Intel Xeon)."]}